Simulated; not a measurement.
{"formula": "NaMnO2", "space_group": "Pmmn", "property": "altermagnetism and spin splitting", "method": {"name": "r²SCAN+U (U = 1.7 eV on Mn)", "program": "dft", "known_error": "Its classing of a given order agreed with a second analysis for all 137 antiferromagnets in our tests, so it is as sure as the calculated order and structure."}, "notes": ["The remaining notes are on the crystal's structure and ground state.", "In our tests on oxides, the gap in r²SCAN with a U missed measured ones by 0.5 eV on average, and was about as often too wide as too narrow.", "r²SCAN+U can choose the wrong magnetic order, or give one to a crystal that really has none."], "values": {"is_altermagnet": false, "largest_spin_moment_within_a_sphere_μB": 3.31}, "measured": ["Measured on NaMnO2 (C2/m): ordered moment 2.92 μB (for Mn).", "Measured on NaMnO2 (C2/m): ordered moment 2.92 μB (for Mn, neutron powder diffraction)."], "structure": {"origin_choice": 2, "cell": {"a": 2.865, "b": 4.772, "c": 6.306}, "sites": [["Na", "2a", 0.25, 0.25, 0.122], ["Mn", "2a", 0.25, 0.25, 0.6238], ["O", "2b", 0.25, 0.75, 0.1727], ["O", "2b", 0.25, 0.75, 0.5839]], "relaxed_in": "r²SCAN+U (U = 1.7 eV on Mn)", "starting_structure": "a measured one from the Crystallography Open Database"}, "ground_state": {"method": "r²SCAN+U", "program": "dft", "energy_above_hull_meV_per_atom": 0, "magnetic_order": "antiferromagnetic"}, "notes_on_the_results": {"notes": ["In the calculated order, spins are opposed in all of the Mn–Mn pairs at 2.87 Å and in half at 3.19 Å. The real crystal's pattern can be another.", "It isn't an altermagnet, since a translation takes one spin's atoms to the other's, which makes the two spins' bands the same at every k-point. None of the orders that were searched is one."]}}